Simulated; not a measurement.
{"formula": "Co2As2O7", "space_group": "P-1", "property": "orbital make-up of the electronic states", "method": {"name": "r²SCAN+U (U = 2.3 eV on Co), with Löwdin's projections of the states", "program": "our DFT code", "known_error": "In our tests on eleven compounds of Cr to Ni, VASP's U, which acts on other orbitals than our DFT code's, gave the d states 1 to 9 points more of the valence edge, in one made the lowest empty state another band's, and moved the d states' centre up by up to 0.4 eV and the anion's p down by up to 0.6 in the five where those were compared, while another choice of orbitals often changes a share by 10 to 60% of itself."}, "notes": ["Our DFT code projects the states on free atoms' orbitals, made orthogonal by Löwdin's method, and our own script averages over energy, so counts and shares are approximate.", "A shell's centre is the mean energy of the middle 80% of its filled states, over all its element's atoms, and its marks are the means around their 10% and 90% points. Its count includes its share of the bonds, so a formally empty shell has one too.", "What a shell has below the lowest energy that is counted, as in the 2s bands of N, O and F, is left out, so its count can be short.", "Energies are from the valence-band top, and states are counted down to −12 eV, or −17 for As 4s. A shell may have gaps between its marks, so its centre is a mean and needn't be a level. Weight in a distant band can pull a mark far out, and the centre too.", "The U lowers the filled states of the shell that it acts on and raises the empty ones, so these figures depend on its size.", "The shares of the highest filled and the lowest empty state are means over any states that are degenerate with them. Those within 0.3 eV can differ, since a flatter band nearby can outweigh that state.", "The remaining notes are on the crystal's structure and ground state.", "In our tests on oxides, the gap in r²SCAN with a U missed measured ones by 0.5 eV on average, and was about as often too wide as too narrow.", "r²SCAN+U can choose the wrong magnetic order, or give one to a crystal that really has none."], "caution": "Some of these results are doubtful; see the notes after them.", "values": {"filled_shells": {"Co 3d": {"electrons_per_atom": 7.2, "centre_eV": -2.59, "lower_mark_eV": -5.3, "upper_mark_eV": -0.5}, "As 4s": {"electrons_per_atom": 0.5, "centre_eV": -9.79, "lower_mark_eV": -11.3, "upper_mark_eV": -6.1}, "As 4p": {"electrons_per_atom": 1.2, "centre_eV": -5.99, "lower_mark_eV": -8.3, "upper_mark_eV": -3.0}, "O 2p": {"electrons_per_atom": 5.0, "centre_eV": -3.67, "lower_mark_eV": -7.3, "upper_mark_eV": -1.3}}, "shares_within_0.3_eV_of_the_valence_band_top_percent": {"Co 3d": 73, "O 2p": 25, "As 4p": 1, "the rest": 1}, "shares_within_0.3_eV_of_the_conduction_band_bottom_percent": {"As 4s": 27, "O 2p": 17, "Co 3d": 3, "As 4p": 1, "the rest": 51}, "shares_of_the_highest_filled_state_percent": {"Co 3d": 69, "O 2p": 29, "the rest": 1}, "shares_of_the_lowest_empty_state_percent": {"As 4s": 27, "O 2p": 15, "Co 3d": 1, "As 4p": 1, "the rest": 56}}, "structure": {"cell": {"a": 5.338, "b": 7.686, "c": 16.084, "alpha": 82.45, "beta": 88.45, "gamma": 85.25}, "sites": [["Co", "2i", 0.0933, 0.7395, 0.2391], ["Co", "2i", 0.1184, 0.818, 0.563], ["Co", "2i", 0.2734, 0.392, 0.039], ["Co", "2i", 0.3463, 0.4011, 0.3668], ["Co", "2i", 0.4952, 0.0322, 0.1621], ["As", "2i", 0.0135, 0.7341, 0.775], ["As", "2i", 0.1965, 0.3776, 0.5761], ["As", "2i", 0.2084, 0.8214, 0.0268], ["As", "2i", 0.3781, 0.3887, 0.8285], ["As", "2i", 0.3782, 0.965, 0.3687], ["O", "1a", 0, 0, 0], ["O", "2i", 0.0593, 0.6267, 0.3611], ["O", "2i", 0.0522, 0.643, 0.0239], ["O", "2i", 0.0841, 0.2565, 0.3248], ["O", "2i", 0.0955, 0.5054, 0.7933], ["O", "2i", 0.153, 0.3288, 0.4797], ["O", "2i", 0.1434, 0.9413, 0.4398], ["O", "2i", 0.2145, 0.2459, 0.1519], ["O", "2i", 0.2658, 0.8384, 0.781], ["O", "2i", 0.248, 0.1947, 0.8256], ["O", "2i", 0.2816, 0.8387, 0.1266], ["O", "2i", 0.2756, 0.9536, 0.2711], ["O", "2i", 0.3374, 0.5668, 0.5738], ["O", "2i", 0.4037, 0.5567, 0.2457], ["O", "2i", 0.4114, 0.223, 0.6271], ["O", "2i", 0.4374, 0.4595, 0.9202], ["O", "2i", 0.4537, 0.8697, 0.6132], ["O", "2i", 0.4539, 0.8364, 0.9604]], "relaxed_in": "r²SCAN+U (U = 2.3 eV on Co)", "starting_structure": "a measured one from the Crystallography Open Database"}, "ground_state": {"method": "r²SCAN+U", "program": "our DFT code", "energy_above_hull_meV_per_atom": 14, "magnetic_order": "antiferromagnetic", "kind_of_order_is_decided_in_this_method": false}, "notes_on_the_results": {"notes": ["The rest of the states lies in shells that aren't named, such as most elements' outer s, or in no orbital, as between the atoms. At the conduction-band bottom it is so large that the named shells are a poor description. Most metals' empty p shells aren't projected on, so their neighbours' counts and shares take in part of that weight.", "The remaining notes are on the crystal's structure and ground state.", "The magnetic order is undecided, since the lowest states are too close to rank with confidence.", "The electrons with a U may settle in several states, and the search for others didn't end, so a lower one may have been missed."]}, "run_times": {"this_property": ["Our DFT code, r²SCAN+U single point with density of states (110 atoms, 45 k-points, 176-point k-mesh for the density of states, spin-polarised): 47 min on 32 vCPUs (AMD EPYC)."]}}